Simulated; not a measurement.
{"formula": "LaCo2Cu", "space_group": "R-3m", "property": "magnetic ordering temperature, exchange couplings and magnons", "method": {"name": "r²SCAN linear response, with a classical Monte Carlo", "program": "The DFT code and UppASD 6.0.2"}, "notes": ["These values belong to the calculated collinear order, which may well not be the real one, and another order would have others.", "The spins are turned slightly, with all the electrons free to relax, and the energy is mapped on E = −Σ J e·e over pairs of unit vectors, so a positive J favours parallel spins.", "The model leaves out anisotropy, which can hold a collinear order against a small gain.", "The Curie–Weiss temperature is much rougher than an ordering temperature, and can have the wrong sign where couplings compete.", "A coupling's neighbours are the number of such pairs that an atom of its first site has, on average.", "The remaining notes are on the crystal's structure and ground state.", "r²SCAN puts the magnetic metals Cr, Fe and Co too low in energy beside many of their compounds, so one that has been made can seem unstable, most of all where that element is among its competing phases.", "r²SCAN can give a metal moments that are too large, or that the real one lacks, and can choose the wrong order."], "caution": "Some of these results are doubtful; see the notes after them.", "structure": {"cell": {"a": 4.144, "c": 14.759}, "sites": [["La", "3a", 0, 0, 0], ["Co", "6c", 0, 0, 0.1808], ["Cu", "3b", 0, 0, 0.5]], "relaxed_in": "r²SCAN", "starting_structure": "a calculated one from the Alexandria database"}, "values": {"neel_temperature_K": 656, "mean_field_temperature_K": 1370, "curie_weiss_temperature_K": 1300, "model_keeps_the_order": false, "magnon_bandwidth_meV": null, "mean_spins_with_what_they_induce_μB": {"Co": 1.16}, "chief_couplings": [{"pair": "Co–Co", "distance_Å": 2.43, "neighbours": 3, "spins": "parallel", "J_meV": 104.8}, {"pair": "Co–Co", "distance_Å": 4.14, "neighbours": 6, "spins": "parallel", "J_meV": 8.5}, {"pair": "Co–Co", "distance_Å": 4.8, "neighbours": 3, "spins": "parallel", "J_meV": -6.8}, {"pair": "Co–Co", "distance_Å": 5.1, "neighbours": 3, "spins": "opposed", "J_meV": -2.8}, {"pair": "Co–Co", "distance_Å": 6.34, "neighbours": 6, "spins": "parallel", "J_meV": 2.8}, {"pair": "Co–Co", "distance_Å": 7.18, "neighbours": 6, "spins": "parallel", "J_meV": -3.3}]}, "ground_state": {"method": "r²SCAN", "program": "dft", "energy_above_hull_meV_per_atom": 121, "magnetic_order": "antiferromagnetic"}, "notes_on_the_results": {"notes": ["In this calculation it is a metal.", "All of one atom's couplings add up to: Co +353 meV. In such a sum each counts as positive where it favours this order. The model fades them out between 12 and 24 Å, and each sum is of the faded ones, though the chief couplings are given whole. In the model, parallel spins lie 8.3 meV per spin above this order, with the structure held.", "Cooled in UppASD, the model ends in a spiral or canted state, 0.73 meV per spin below this order. That gain is 0.4% of the cooled state's energy. In that state the Co–Co pairs at 5.10 Å that are opposed in this order have a mean cosine of −0.50, and the Co–Co pairs at 6.57 Å that are opposed in this order have a mean cosine of −0.50.", "In a classical Monte Carlo (UppASD) the cooled state orders at 656 K, against 1370 K in mean field. That state isn't the collinear order that was calculated, but is nearly level with it and has no net moment either, so its temperatures are taken for the crystal's. In one direction its order has next to no stiffness, since its layers or chains are hardly coupled or since couplings cancel, and a lone layer or chain of such spins never quite orders. So the Monte Carlo's figure is only an estimate: the temperature at which the order spreads across the finite sample that was simulated, or across one of its layers. Whether and where the real crystal orders would depend on its anisotropy and on quantum fluctuations, which are left out.", "The response is on a k-mesh of 784 points, with a smearing of 0.1 eV.", "Moments this small change their size as they turn, which the model leaves out, so the temperatures may be wrong by a factor of two or more.", "A metal's distant couplings converge slowly. In our test on 142 metals of up to 16 atoms, by the force theorem, a k-mesh 1.5 times as fine, with the couplings faded out by 36 Å, changed the mean-field temperature by a median 1%. It changed those stiffnesses and magnon speeds that we would give as values by a median 3%, and one in ten by over 14%, and it reversed the order's stability against small turns in 9 of the metals."]}, "run_times": {"this_property": ["r²SCAN single point (8 atoms, 121 k-points, spin-polarised, light settings): 6 s on 4 vCPUs (AMD EPYC).", "r²SCAN single point with exchange couplings (8 atoms, 784 k-points, spin-polarised): 6.8 min on 16 vCPUs (Intel Xeon).", "UppASD, classical Heisenberg Monte Carlo temperature scan with the model's ground state (4 spins and 3,166 couplings per cell, supercells of some thousands of spins): 13 min on 4 vCPUs (AMD EPYC).", "Together these used 2.6 vCPU-hours."]}}